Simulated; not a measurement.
{"formula": "NbMn4Ru", "space_group": "F-43m", "property": "orbital make-up of the electronic states", "method": {"name": "r²SCAN, with Löwdin's projections of the states", "program": "our DFT code", "known_error": "In our tests on 61 crystals, our DFT code and VASP agreed within 0.05 eV on a centre and 1 point on a share nine times in ten, but another choice of orbitals often changes a share by 10 to 60% of itself, and typically moves a centre by 0.1 eV, or by 0.3 for an early metal's d and 0.7 for a metal's p."}, "notes": ["Our DFT code projects the states on free atoms' orbitals, made orthogonal by Löwdin's method, and our own script averages over energy, so counts and shares are approximate.", "A shell's centre is the mean energy of the middle 80% of its filled states, over all its element's atoms, and its marks are the means around their 10% and 90% points. Its count includes its share of the bonds, so a formally empty shell has one too.", "Energies are from the Fermi level, and states are counted down to −12 eV, or −17 for Nb 4d. A shell may have gaps between its marks, so its centre is a mean and needn't be a level. Weight in a distant band can pull a mark far out, and the centre too.", "Densities of states are of both spins, and are converged to about 5%, except beside narrow peaks and in dips. Those at the Fermi level are averaged over about 0.1 eV, so beside a steep edge they take in its tail.", "The rest of the states lies in shells that aren't named, such as most elements' outer s, or in no orbital, as between the atoms. Most metals' empty p shells aren't projected on, so their neighbours' counts and shares take in part of that weight.", "The remaining notes are on the crystal's structure and ground state.", "r²SCAN can give a metal moments that are too large, or that the real one lacks, and can choose the wrong order."], "caution": "The crystal's structure or ground state is in some doubt; see the notes after the results.", "structure": {"cell": {"a": 6.843}, "sites": [["Nb", "4a", 0, 0, 0], ["Mn", "16e", 0.6246, 0.6246, 0.6246], ["Ru", "4c", 0.25, 0.25, 0.25]], "relaxed_in": "r²SCAN", "starting_structure": "a calculated one from the Alexandria database"}, "values": {"filled_shells": {"Nb 4d": {"electrons_per_atom": 4.4, "centre_eV": -2.41, "lower_mark_eV": -4.8, "upper_mark_eV": -0.5}, "Mn 3d": {"electrons_per_atom": 5.7, "centre_eV": -2.79, "lower_mark_eV": -4.5, "upper_mark_eV": -0.7}, "Ru 4d": {"electrons_per_atom": 7.4, "centre_eV": -2.47, "lower_mark_eV": -4.5, "upper_mark_eV": -0.7}}, "states_at_the_fermi_level_per_eV_per_atom": 0.93, "mean_states_per_eV_per_atom_in_ranges_from_the_fermi_level": {"−1.5 to 0 eV": 1.03, "−0.3 to 0 eV": 0.91, "0 to 0.3 eV": 0.94, "0 to 1.5 eV": 1.15}, "shares_at_the_fermi_level_percent": {"Mn 3d": 66, "Ru 4d": 14, "Nb 4d": 13, "the rest": 7}, "states_at_the_fermi_level_per_eV_per_atom_of_its_element": {"Nb 4d": 0.73, "Mn 3d": 0.92, "Ru 4d": 0.8}}, "ground_state": {"method": "r²SCAN", "program": "our DFT code", "energy_above_hull_meV_per_atom": 150, "magnetic_order": "antiferromagnetic"}, "notes_on_the_results": {"notes": ["Within 1.5 eV of the Fermi level the density of states, per eV and atom and averaged over about 0.1 eV, is highest (1.69) at +0.90 eV. Within 1.5 eV of the Fermi level it is lowest (0.69) at +0.50 eV.", "The remaining notes are on the crystal's structure and ground state.", "Another structure of this formula, one from our own calculations in space group P-6m2, lies 28 meV per atom below the crystal.", "In its magnetic order, a distortion strains the crystal by up to 2.1%, which is averaged out in the structure that is given."]}, "run_times": {"this_property": ["Our DFT code, r²SCAN single point with density of states (6 atoms, 10×10×10 k-mesh, 19×19×19 k-mesh for the density of states, spin-polarised): 1.8 min on 16 vCPUs (AMD EPYC)."]}}